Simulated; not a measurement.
{"formula": "MgZn2Ga3", "space_group": "R-3m", "property": "plasma frequency and Fermi velocity", "method": {"name": "r²SCAN", "program": "The DFT code and BoltzTraP2 26.3.1", "known_error": "In our tests on 28 metals, its plasma frequencies missed the measured ones by 13% in the median and were mostly too high, most of all in the magnets Fe and FeSn, at 1.7 and 2.6 times the measured."}, "notes": ["BoltzTraP2 interpolated the bands from 2128 irreducible k-points. The sums over the Fermi surface are at 300 K, without spin–orbit coupling. The plasma frequency is Drude's, unscreened. All electrons are taken to have one mean free path λ, which isn't calculated. Correlations that make electrons heavier are left out."], "caution": "The crystal's structure or ground state is in some doubt; see the notes after the results.", "structure": {"cell": {"a": 5.424, "c": 24.568}, "sites": [["Mg", "6c", 0, 0, 0.1953], ["Zn", "3a", 0, 0, 0], ["Zn", "9e", 0.5, 0, 0], ["Ga", "18h", 0.1651, 0.8349, 0.5721]], "relaxed_in": "r²SCAN", "starting_structure": "a calculated one from the Alexandria database"}, "values": {"plasma_frequency_eV": 7.32, "rms_fermi_velocity_1e5_m_per_s": 10.7, "resistivity_times_mean_free_path_1e-16_ohm_m2": 10.4, "lowest_plasma_frequency_eV": 5.47, "highest_plasma_frequency_eV": 8.08, "resistivity_times_mean_free_path_along_best_axis_1e-16_ohm_m2": 8.68, "resistivity_times_mean_free_path_along_worst_axis_1e-16_ohm_m2": 17.0}, "ground_state": {"method": "r²SCAN", "program": "dft", "energy_above_hull_meV_per_atom": 95, "magnetic_order": "none"}, "notes_on_the_results": {"notes": ["The plasma frequency is 8.08 eV in the ab plane and 5.47 along c, with a root mean square of 7.32. On their own k-mesh, these sums have 0.31 states per eV and atom at the Fermi level.", "The resistivity times λ is 8.68 × 10⁻¹⁶ Ω m² in the ab plane and 17.0 along c, with a harmonic mean of 10.4.", "The remaining notes are on the crystal's structure and ground state.", "The crystal's relaxation moved far from the starting structure."]}, "run_times": {"this_property": ["r²SCAN single point with band energies (12 atoms, 242 k-points, bands at 48 k-points): 15 s on 4 vCPUs (AMD EPYC).", "r²SCAN single point with band energies, 8 runs (12 atoms, 242 k-points): from 15 s (bands at 320 k-points) to 50 s (bands at 2,128 k-points) on 16 vCPUs, summing to 3.0 min.", "BoltzTraP2, band interpolation and Boltzmann transport, 5 runs (12 atoms): from 14 s (7 bands, 132 irreducible k-points) to 42 s (8 bands, 2,128 irreducible k-points) on 4 vCPUs (Intel Xeon), summing to 1.9 min.", "Together these used 57 vCPU-minutes."]}}